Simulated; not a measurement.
{"fragment": "SiCl4", "formula": "SiCl4", "covered_by": "PF3*, 6 in the cell, or 3.8 a nm²", "face": "MnP-type RhSi(011)", "about": "Part of a network of reactions for the thermal atomic layer deposition of RhSi on itself. The slab was cut from the crystal at rev-vdW-DF2's lattice (a = 5.570, b = 3.107, c = 6.393 Å), and is 7.0 Å thick, with its lowest 50% of atoms held and Si outermost. In rev-vdW-DF2 it had the lowest surface energy of 38 endings of 9 low-index faces that aren't polar, each in its smallest cell, at chemical potentials midway between those of the film's equilibria with its two neighbouring solids. In rev-vdW-DF2's tests of this slab with Cl, CO and an adatom, a finer k-mesh than the energies' moved an energy of adsorption by up to 0.02 eV (1.2%), and more held layers by 0.05 eV (3.8%), where the percentages are of those energies' mean size. The film is taken to be this form of the crystal, though it may grow in another, or be amorphous.", "method": "Plane-wave PAW DFT in our DFT code. rev-vdW-DF2 made the structures and vibrations, from starts that learned potentials proposed, and r²SCAN+rVV10, optB88-vdW and RPBE are single points on those structures. optB88-vdW is close kin to rev-vdW-DF2, so their agreement shows little. RPBE has no dispersion, so it binds large fragments too weakly, to the slab and to each other. A star marks what is adsorbed. Energies are electronic, with no zero-point energy unless they say so. PET-MAD ran with D3 dispersion. The slab is Rh48Si48, with its lowest 48 atoms held, in a cell of 1.58 nm² by 27.5 Å, with a dipole correction. Its k-mesh is 2×2 shifted for structures and 2×2 shifted for energies, which are extrapolated from a Gaussian smearing of 0.2 eV. Each energy had a search for lower electronic states. rev-vdW-DF2's also tested for a magnet, and the other methods have spin only where it found one. In a bond or a structure the slab's atoms are marked (s) and the layer's (l), and z is from the slab's highest atom under the layer alone. Atoms count as bonded within 1.22 times the sum of their covalent radii plus 0.1 Å, and hollows of different stacking aren't told apart. Wavenumbers are with the slab held still, so by the reduced mass the stretch of a bond to one of its atoms is too low, by up to about half where that atom is much the lighter. The layer is held still too, so the stretch of a heavy atom's bond to one of its light atoms can be several times too low. The layer's copies are spectators, and whatever the equation names is added to them. Every structure has that same count, which stay whole on the slab but are arranged anew, and its energy is taken against the layer alone, as its own search arranged it, which needn't be the lowest way. What is added can squeeze the spectators into the rest of a small cell, which can cost more than on a wide face at this coverage. Only a metal atom that is added, bare or in a complex, may bond to spectators, and not if one of its ligands is their like. Any other bond to one counts as another species, and so as another step. Whether such a layer would form, or last at a process's temperature, isn't tested here.", "the_layer_alone_in_rev-vdW-DF2": {"copies_by_their_bonds": {"P to 1 Rh": 6}}, "known_errors": ["Against 9 binding energies of H, O and small molecules on Ru, Rh and Ir, derived from measurements, the mean absolute error was 0.33 eV (29% of the mean size) in rev-vdW-DF2, 0.49 (43%) in r²SCAN+rVV10, 0.33 (29%) in optB88-vdW and 0.29 (25%) in RPBE. In rev-vdW-DF2, all of them were too strong. RPBE's error is mostly that of NH₃ and two alkanes, which it binds too weakly or not at all. In rev-vdW-DF2, 7 differences between them of over 0.2 eV (0.61 on average) were 25% off, and 100% had the right sign. So rev-vdW-DF2 missed our pass mark (0.2 eV and 25%, with differences under 50% off and 85% right in sign). Trends between faces are barely tested. No measured case had a halogen, a precursor or a large ligand, or was on Mo or a compound.", "That check is of clean faces. Among spectators only two values were checked, water's binding among O on Ru and CO's barrier to burning among O on Rh (with 0.44 of a layer, against the measured 0.5), and the mean absolute error was 0.18 eV (20% of the mean size) in rev-vdW-DF2, 0.33 (37%) in r²SCAN+rVV10, 0.18 (21%) in optB88-vdW and 0.27 (30%) in RPBE. These are too few for a pass.", "A lower arrangement may exist. A fragment that is no step's reactant has seldom had such a start.", "Of 161 random states and tops on covered faces, a search twice as long from another seed found one lower by over 0.1 eV for 29 (18%), by 1.12 eV at most, and only a higher one for 25. It found one for 1 of the 2 that had none.", "In 14 random cases with no spin in the narrower cells, VASP's r²SCAN+rVV10 gave the saddles' heights over their two ends within 0.008 eV of this program's on average (1.0% of their mean size), and 0.04 eV at worst."], "search": "The learned potential PET-MAD relaxed 56 starts, and then 32 changes to the lowest. The starts brought the free molecule down onto the layer or into a hole in it, or took its poses from the clean face, so a lower form may lie behind a barrier. Some were set aside, as a spectator broke up (8 starts). Another learned potential relaxed the lowest again. DFT relaxed 5 of the proposed structures.", "reaction": "SiCl4(g) → SiCl4*", "its_energy_eV": {"covered": {"rev-vdW-DF2": -0.41, "r²SCAN+rVV10": -0.5, "optB88-vdW": -0.61, "RPBE": 0.3, "range": "0.91 eV, 200% of their mean size (0.20 eV without RPBE)", "signs": "differ, but only by RPBE's"}, "clean": {"rev-vdW-DF2": -0.43, "r²SCAN+rVV10": -0.51, "optB88-vdW": -0.56, "RPBE": 0.28}}, "rise_from_the_clean_face_eV": {"rev-vdW-DF2": 0.02, "r²SCAN+rVV10": 0.01, "optB88-vdW": -0.05, "RPBE": 0.02, "range": "0.07 eV, of values near zero (0.07 eV without RPBE)", "signs": "too near zero to tell"}, "in_rev-vdW-DF2": {"bonded": "it lies clear of the slab", "bonded_on_the_clean_face": "no bond to the slab", "bonds_to_the_slab_Å": "none, and the nearest contact is 3.68 Å", "own_bonds_Å": {"Cl1–Si2": 2.04, "Si2–Cl3": 2.03, "Si2–Cl4": 2.04, "Si2–Cl5": 2.03}, "bader_charge_e": 0.02, "bader_charges_e": {"Cl1": -0.71, "Si2": 2.87, "Cl3": -0.71, "Cl4": -0.71, "Cl5": -0.71}, "work_function_eV": {"the_layer_alone": 5.35, "with_it": 5.25}, "wavenumbers_cm-1": "14 22 31 34 46 56 140 145 207 208 208 394 573 586 592", "to_the_nearest_spectators_Å": ["Cl1–F(l) 3.20", "Cl4–F(l) 3.28", "Si2–F(l) 3.37"], "structure_Å": "Cl1 0.00 0.00 3.34; Si2 -0.17 -1.59 4.61; Cl3 1.45 -1.64 5.84; Cl4 -0.25 -3.33 3.54; Cl5 -1.87 -1.40 5.70; F(l) -3.12 0.05 2.62; F(l) 0.52 -6.32 2.43; F(l) 2.44 -1.89 2.49"}, "run_times": ["a search for a fragment's layers with the learned potential PET-MAD (144 atoms): 4,945 s on 16 vCPUs (AMD EPYC).", "anneals by molecular dynamics, and relaxations with a learned potential, and not DFT (120 atoms): 71 s on one shared H100.", "relaxations with a learned potential, and not DFT, 2 runs (120 to 125 atoms): 2 s each on one shared H100.", "rev-vdW-DF2 relaxation of a slab in our DFT code, 10 runs (120 to 125 atoms): 115 to 905 s each on 16 vCPUs (AMD EPYC, Intel Xeon).", "rev-vdW-DF2 single point on a slab in our DFT code, with a search for lower electronic states, 4 runs (120 to 125 atoms): 33 to 613 s each on 16 vCPUs (AMD EPYC, Intel Xeon).", "a search for a fragment's poses with the learned potential PET-MAD (101 atoms): 840 s on 16 vCPUs (AMD EPYC).", "a search for a fragment's poses among spectators with the learned potential PET-MAD (125 atoms): 676 s on 16 vCPUs (AMD EPYC).", "r²SCAN+rVV10 single point on a slab in our DFT code, with a search for lower electronic states, 2 runs (120 to 125 atoms): 255 to 312 s each on 16 vCPUs (Intel Xeon).", "optB88-vdW single point on a slab in our DFT code, with a search for lower electronic states, 2 runs (120 to 125 atoms): 56 to 109 s each on 16 vCPUs (AMD EPYC, Intel Xeon).", "RPBE single point on a slab in our DFT code, with a search for lower electronic states, 2 runs (120 to 125 atoms): 43 to 45 s each on 16 vCPUs (AMD EPYC).", "rev-vdW-DF2 force constants of an adsorbate by finite differences in our DFT code (125 atoms): 1,991 s on 16 vCPUs (Intel Xeon)."]}